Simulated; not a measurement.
{"material": "amorphous Si₀.₆Mg₀.₄O₁.₆ on 4H-SiC", "family": "amorphous insulators on GaN and silicon carbide", "design": {"channel": "4H-SiC", "host": "Si", "guest": "Mg", "share": 0.4, "nitrogen": 0}, "what": "one periodic stack of amorphous Si₀.₆Mg₀.₄O₁.₆ and 4H-SiC(0001), with two interfaces", "formula": "Mg17C120H24O81Si146", "method": "Quenched from the melt with the learned potential PET-MAD, and partly relaxed in r²SCAN with the channel's inner planes held. The barriers use this stack's line-up, HSE06 edges for the channel, and dielectric-dependent PBE0 edges for the vibrating glass. The channel is two mirrored halves, whose backs are capped with hydrogen and face each other across a gap.", "check_against_measurements": {"summary": "Barriers for holes were compared with 18 photoemission values from three groups, mostly of simple oxides on GaN. A change of insulator within one group's values was 0.63 eV off, against 1.03 eV for predicting no change, but among the metal oxides alone it was hardly better than predicting no change. Barriers for electrons failed the same check (1.6 eV off, no better than no change), and oxynitrides, the interface's own dipole and the other properties are unchecked.", "properties": {"barrier for holes": {"bar": "missed, with an error in a change of 0.63 eV, where 0.5 was allowed and predicting no change gives 1.03", "least_change_taken_as_resolved": "0.65 eV"}}, "failed": {"barrier for electrons": "an error in a change of 1.63 eV, against a bar of 0.50 and 1.60 for predicting no change"}}, "known_limit": "Against 12 measured cases on GaN and SiC, ten of this method's conduction edges were within about 0.8 eV, as often high as low. MgO's was about 3 eV too low, and that of an oxide of Al and Ti 1.5 eV too high. So a change in the barrier for electrons between insulators was no better than predicting none.", "caveats": ["By our own rule, a cell is partly crystallised if its cations' strongest Bragg peak is over half a perfect crystal's. Glassy ones have 0.15 to 0.4 of it, and some lie between.", "The hybrid's gaps of these glasses can miss those of real films by about 2 eV either way. Silica's is 9.9 eV against a measured 8.9 (Afanas'ev and Stesmans, 2000), and MgO's barriers on GaN are 2.3 eV for holes and 0.1 for electrons, against a measured 1.2 and 2.8 (Supardan and colleagues, 2019)."], "against_photoemission": "This very pair wasn't compared. In the check's SiO₂ on 4H-SiC, the insulator's conduction edge over the channel's valence edge is 0.13 eV above one group's measured value, and the barrier for holes is 0.88 eV above one group's measured value. This design may miss by another amount.", "quench_ps": 13.8, "partly_crystallised": false, "strongest_bragg_peak_of_the_cations": 0.217, "barriers_ev": {"electrons": 2.282, "holes": 2.584}, "r2scan_gap_at_one_k_point_ev": 2.828, "largest_force_left_ev_angstrom": 0.025, "structure_from_learned_potential": {"lattice_angstrom": [[9.228, 5.328, 0.0], [-9.228, 5.328, 0.0], [0.0, 0.0, 46.496]], "sites_fractional": [["Si", 0.0007, 0.5006, 0.5881], ["Si", 0.1701, 0.8337, 0.5904], ["Si", 0.0046, 0.0023, 0.5893], ["Si", 0.1716, 0.3359, 0.5856], ["Si", 0.3322, 0.6673, 0.5904], ["Si", 0.3325, 0.1647, 0.587], ["Si", 0.5024, 0.4995, 0.5888], ["Si", 0.6638, 0.8318, 0.5935], ["Si", 0.5027, 0.0038, 0.5918], ["Si", 0.668, 0.3366, 0.5882], ["Si", 0.8358, 0.6711, 0.5898], ["Si", 0.8406, 0.1727, 0.5896], ["C", 0.1666, 0.667, 0.5759], ["C", 0.3351, 1.0, 0.5759], ["C", 0.1671, 0.1659, 0.574], ["C", 0.3383, 0.5037, 0.5755], ["C", 0.5012, 0.8353, 0.5775], ["C", 0.4995, 0.3323, 0.5751], ["C", 0.6679, 0.6687, 0.5768], ["C", 0.8342, 1.0, 0.5784], ["C", 0.6714, 0.17, 0.5768], ["C", 0.835, 0.5036, 0.5758], ["C", 0.0029, 0.8359, 0.5766], ["C", 0.0036, 0.3363, 0.5746], ["Si", 0.1669, 0.667, 0.5353], ["Si", 0.3337, 0.9994, 0.5354], ["Si", 0.1663, 0.1657, 0.5341], ["Si", 0.3348, 0.5015, 0.5349], ["Si", 0.5004, 0.8338, 0.5364], ["Si", 0.4998, 0.3331, 0.5346], ["Si", 0.6667, 0.6676, 0.5358], ["Si", 0.8327, 0.9993, 0.5362], ["Si", 0.6673, 0.1668, 0.5357], ["Si", 0.8336, 0.501, 0.5351], ["Si", 0.0005, 0.8339, 0.5355], ["Si", 0.0002, 0.3338, 0.5345], ["C", 0.1667, 0.5, 0.5218], ["C", 0.3333, 0.8333, 0.5218], ["C", 0.1667, 1.0, 0.5218], ["C", 0.3333, 0.3333, 0.5218], ["C", 0.5, 0.6667, 0.5218], ["C", 0.5, 0.1667, 0.5218], ["C", 0.6667, 0.5, 0.5218], ["C", 0.8333, 0.8333, 0.5218], ["C", 0.6667, 1.0, 0.5218], ["C", 0.8333, 0.3333, 0.5218], ["C", 0.0, 0.6667, 0.5218], ["C", 0.0, 0.1667, 0.5218], ["Si", 0.1667, 0.5, 0.4811], ["Si", 0.3333, 0.8333, 0.4811], ["Si", 0.1667, 1.0, 0.4811], ["Si", 0.3333, 0.3333, 0.4811], ["Si", 0.5, 0.6667, 0.4811], ["Si", 0.5, 0.1667, 0.4811], ["Si", 0.6667, 0.5, 0.4811], ["Si", 0.8333, 0.8333, 0.4811], ["Si", 0.6667, 1.0, 0.4811], ["Si", 0.8333, 0.3333, 0.4811], ["Si", 0.0, 0.6667, 0.4811], ["Si", 0.0, 0.1667, 0.4811], ["C", 0.1667, 0.6667, 0.4675], ["C", 0.3333, 0.0, 0.4675], ["C", 0.1667, 0.1667, 0.4675], ["C", 0.3333, 0.5, 0.4675], ["C", 0.5, 0.8333, 0.4675], ["C", 0.5, 0.3333, 0.4675], ["C", 0.6667, 0.6667, 0.4675], ["C", 0.8333, 0.0, 0.4675], ["C", 0.6667, 0.1667, 0.4675], ["C", 0.8333, 0.5, 0.4675], ["C", 0.0, 0.8333, 0.4675], ["C", 0.0, 0.3333, 0.4675], ["Si", 0.1667, 0.6667, 0.4269], ["Si", 0.3333, 0.0, 0.4269], ["Si", 0.1667, 0.1667, 0.4269], ["Si", 0.3333, 0.5, 0.4269], ["Si", 0.5, 0.8333, 0.4269], ["Si", 0.5, 0.3333, 0.4269], ["Si", 0.6667, 0.6667, 0.4269], ["Si", 0.8333, 0.0, 0.4269], ["Si", 0.6667, 0.1667, 0.4269], ["Si", 0.8333, 0.5, 0.4269], ["Si", 0.0, 0.8333, 0.4269], ["Si", 0.0, 0.3333, 0.4269], ["C", 1.0, 0.5, 0.4135], ["C", 0.1667, 0.8333, 0.4135], ["C", 0.0, 0.0, 0.4135], ["C", 0.1667, 0.3333, 0.4135], ["C", 0.3333, 0.6667, 0.4135], ["C", 0.3333, 0.1667, 0.4135], ["C", 0.5, 0.5, 0.4135], ["C", 0.6667, 0.8333, 0.4135], ["C", 0.5, 1.0, 0.4135], ["C", 0.6667, 0.3333, 0.4135], ["C", 0.8333, 0.6667, 0.4135], ["C", 0.8333, 0.1667, 0.4135], ["Si", 1.0, 0.5, 0.3728], ["Si", 0.1667, 0.8333, 0.3728], ["Si", 0.0, 0.0, 0.3728], ["Si", 0.1667, 0.3333, 0.3728], ["Si", 0.3333, 0.6667, 0.3728], ["Si", 0.3333, 0.1667, 0.3728], ["Si", 0.5, 0.5, 0.3728], ["Si", 0.6667, 0.8333, 0.3728], ["Si", 0.5, 1.0, 0.3728], ["Si", 0.6667, 0.3333, 0.3728], ["Si", 0.8333, 0.6667, 0.3728], ["Si", 0.8333, 0.1667, 0.3728], ["C", 0.1667, 0.6667, 0.3592], ["C", 0.3333, 0.0, 0.3592], ["C", 0.1667, 0.1667, 0.3592], ["C", 0.3333, 0.5, 0.3592], ["C", 0.5, 0.8333, 0.3592], ["C", 0.5, 0.3333, 0.3592], ["C", 0.6667, 0.6667, 0.3592], ["C", 0.8333, 0.0, 0.3592], ["C", 0.6667, 0.1667, 0.3592], ["C", 0.8333, 0.5, 0.3592], ["C", 0.0, 0.8333, 0.3592], ["C", 0.0, 0.3333, 0.3592], ["H", 0.1667, 0.6667, 0.3362], ["H", 0.3333, 0.0, 0.3362], ["H", 0.1667, 0.1667, 0.3362], ["H", 0.3333, 0.5, 0.3362], ["H", 0.5, 0.8333, 0.3362], ["H", 0.5, 0.3333, 0.3362], ["H", 0.6667, 0.6667, 0.3362], ["H", 0.8333, 0.0, 0.3362], ["H", 0.6667, 0.1667, 0.3362], ["H", 0.8333, 0.5, 0.3362], ["H", 0.0, 0.8333, 0.3362], ["H", 0.0, 0.3333, 0.3362], ["Si", 0.9985, 0.501, 0.0009], ["Si", 0.1612, 0.8312, 0.9996], ["Si", 0.9978, 0.0033, 0.9974], ["Si", 0.1651, 0.3356, 0.9984], ["Si", 0.332, 0.6691, 0.0019], ["Si", 0.3325, 0.1689, 0.0003], ["Si", 0.4979, 0.5054, 0.9997], ["Si", 0.6648, 0.8346, 0.0012], ["Si", 0.4988, 0.0056, 0.0004], ["Si", 0.6651, 0.3351, 0.0017], ["Si", 0.8344, 0.668, 0.0002], ["Si", 0.8304, 0.1695, 0.0004], ["C", 0.1646, 0.6675, 0.0138], ["C", 0.3289, 0.9995, 0.0131], ["C", 0.1654, 0.1684, 0.0121], ["C", 0.3309, 0.5006, 0.0138], ["C", 0.4995, 0.8379, 0.0139], ["C", 0.4978, 0.3374, 0.0134], ["C", 0.667, 0.668, 0.0133], ["C", 0.8319, 0.0014, 0.0128], ["C", 0.6648, 0.1686, 0.0147], ["C", 0.8327, 0.5011, 0.014], ["C", 0.9984, 0.837, 0.013], ["C", 0.9997, 0.3355, 0.0133], ["Si", 0.1662, 0.6667, 0.0545], ["Si", 0.3321, 0.9996, 0.0541], ["Si", 0.1663, 0.1668, 0.0535], ["Si", 0.3326, 0.4993, 0.0542], ["Si", 0.5003, 0.8347, 0.0545], ["Si", 0.4993, 0.3343, 0.0542], ["Si", 0.6669, 0.6667, 0.0542], ["Si", 0.8333, 0.0, 0.0539], ["Si", 0.6664, 0.1667, 0.0547], ["Si", 0.8333, 0.5001, 0.0545], ["Si", 0.9999, 0.8347, 0.0538], ["Si", 0.0003, 0.334, 0.0541], ["C", 0.1667, 0.5, 0.0676], ["C", 0.3333, 0.8333, 0.0676], ["C", 0.1667, 1.0, 0.0676], ["C", 0.3333, 0.3333, 0.0676], ["C", 0.5, 0.6667, 0.0676], ["C", 0.5, 0.1667, 0.0676], ["C", 0.6667, 0.5, 0.0676], ["C", 0.8333, 0.8333, 0.0676], ["C", 0.6667, 1.0, 0.0676], ["C", 0.8333, 0.3333, 0.0676], ["C", 0.0, 0.6667, 0.0676], ["C", 0.0, 0.1667, 0.0676], ["Si", 0.1667, 0.5, 0.1083], ["Si", 0.3333, 0.8333, 0.1083], ["Si", 0.1667, 1.0, 0.1083], ["Si", 0.3333, 0.3333, 0.1083], ["Si", 0.5, 0.6667, 0.1083], ["Si", 0.5, 0.1667, 0.1083], ["Si", 0.6667, 0.5, 0.1083], ["Si", 0.8333, 0.8333, 0.1083], ["Si", 0.6667, 1.0, 0.1083], ["Si", 0.8333, 0.3333, 0.1083], ["Si", 0.0, 0.6667, 0.1083], ["Si", 0.0, 0.1667, 0.1083], ["C", 0.1667, 0.6667, 0.1219], ["C", 0.3333, 0.0, 0.1219], ["C", 0.1667, 0.1667, 0.1219], ["C", 0.3333, 0.5, 0.1219], ["C", 0.5, 0.8333, 0.1219], ["C", 0.5, 0.3333, 0.1219], ["C", 0.6667, 0.6667, 0.1219], ["C", 0.8333, 0.0, 0.1219], ["C", 0.6667, 0.1667, 0.1219], ["C", 0.8333, 0.5, 0.1219], ["C", 0.0, 0.8333, 0.1219], ["C", 0.0, 0.3333, 0.1219], ["Si", 0.1667, 0.6667, 0.1625], ["Si", 0.3333, 0.0, 0.1625], ["Si", 0.1667, 0.1667, 0.1625], ["Si", 0.3333, 0.5, 0.1625], ["Si", 0.5, 0.8333, 0.1625], ["Si", 0.5, 0.3333, 0.1625], ["Si", 0.6667, 0.6667, 0.1625], ["Si", 0.8333, 0.0, 0.1625], ["Si", 0.6667, 0.1667, 0.1625], ["Si", 0.8333, 0.5, 0.1625], ["Si", 0.0, 0.8333, 0.1625], ["Si", 0.0, 0.3333, 0.1625], ["C", 1.0, 0.5, 0.1759], ["C", 0.1667, 0.8333, 0.1759], ["C", 0.0, 0.0, 0.1759], ["C", 0.1667, 0.3333, 0.1759], ["C", 0.3333, 0.6667, 0.1759], ["C", 0.3333, 0.1667, 0.1759], ["C", 0.5, 0.5, 0.1759], ["C", 0.6667, 0.8333, 0.1759], ["C", 0.5, 1.0, 0.1759], ["C", 0.6667, 0.3333, 0.1759], ["C", 0.8333, 0.6667, 0.1759], ["C", 0.8333, 0.1667, 0.1759], ["Si", 1.0, 0.5, 0.2166], ["Si", 0.1667, 0.8333, 0.2166], ["Si", 0.0, 0.0, 0.2166], ["Si", 0.1667, 0.3333, 0.2166], ["Si", 0.3333, 0.6667, 0.2166], ["Si", 0.3333, 0.1667, 0.2166], ["Si", 0.5, 0.5, 0.2166], ["Si", 0.6667, 0.8333, 0.2166], ["Si", 0.5, 1.0, 0.2166], ["Si", 0.6667, 0.3333, 0.2166], ["Si", 0.8333, 0.6667, 0.2166], ["Si", 0.8333, 0.1667, 0.2166], ["C", 0.1667, 0.6667, 0.2302], ["C", 0.3333, 0.0, 0.2302], ["C", 0.1667, 0.1667, 0.2302], ["C", 0.3333, 0.5, 0.2302], ["C", 0.5, 0.8333, 0.2302], ["C", 0.5, 0.3333, 0.2302], ["C", 0.6667, 0.6667, 0.2302], ["C", 0.8333, 0.0, 0.2302], ["C", 0.6667, 0.1667, 0.2302], ["C", 0.8333, 0.5, 0.2302], ["C", 0.0, 0.8333, 0.2302], ["C", 0.0, 0.3333, 0.2302], ["H", 0.1667, 0.6667, 0.2532], ["H", 0.3333, 0.0, 0.2532], ["H", 0.1667, 0.1667, 0.2532], ["H", 0.3333, 0.5, 0.2532], ["H", 0.5, 0.8333, 0.2532], ["H", 0.5, 0.3333, 0.2532], ["H", 0.6667, 0.6667, 0.2532], ["H", 0.8333, 0.0, 0.2532], ["H", 0.6667, 0.1667, 0.2532], ["H", 0.8333, 0.5, 0.2532], ["H", 0.0, 0.8333, 0.2532], ["H", 0.0, 0.3333, 0.2532], ["Mg", 0.9865, 0.3299, 0.9436], ["Mg", 0.8122, 0.3464, 0.8448], ["O", 0.0025, 0.2545, 0.76], ["O", 0.6858, 0.5424, 0.668], ["O", 0.2895, 0.8441, 0.8426], ["O", 0.1742, 0.2122, 0.6698], ["O", 0.192, 0.7487, 0.7896], ["O", 0.6449, 0.3765, 0.7223], ["O", 0.4978, 0.0336, 0.9654], ["O", 0.4877, 0.291, 0.6672], ["Si", 0.4453, 0.2396, 0.8926], ["Si", 0.4904, 0.6775, 0.9523], ["O", 0.5548, 0.3992, 0.8786], ["O", 0.9963, 0.5114, 0.9644], ["O", 0.8217, 0.5312, 0.8568], ["O", 0.1283, 0.8916, 0.7288], ["O", 0.4035, 0.1039, 0.8704], ["O", 0.3505, 0.6761, 0.967], ["O", 0.6631, 0.3551, 0.6232], ["Si", 0.2831, 0.9721, 0.7127], ["O", 0.3977, 0.1381, 0.7246], ["Mg", 0.0897, 0.708, 0.7511], ["O", 0.6441, 0.9784, 0.9182], ["O", 0.6778, 0.8074, 0.8266], ["O", 0.5792, 0.6766, 0.779], ["O", 0.1659, 0.3651, 0.7153], ["Si", 0.8479, 0.6745, 0.6601], ["O", 0.854, 0.1097, 0.6845], ["O", 0.5553, 0.8276, 0.6834], ["Si", 0.6717, 0.5349, 0.8587], ["Mg", 0.158, 0.1784, 0.9376], ["O", 0.84, 0.6818, 0.6249], ["O", 0.9913, 0.4861, 0.6239], ["O", 0.8107, 0.3189, 0.6674], ["O", 0.8311, 0.1761, 0.9658], ["O", 0.9819, 0.6445, 0.9168], ["Mg", 0.1767, 0.1142, 0.8682], ["O", 0.0978, 0.3918, 0.81], ["O", 0.8527, 0.9883, 0.8712], ["O", 0.3794, 0.5836, 0.8187], ["Si", 0.507, 0.1807, 0.9524], ["O", 0.178, 0.3202, 0.6205], ["O", 0.6087, 0.1969, 0.7635], ["O", 0.5043, 0.0222, 0.6257], ["O", 0.7585, 0.8498, 0.7368], ["Si", 0.2748, 0.1713, 0.8062], ["O", 0.6561, 0.8211, 0.6283], ["O", 0.2911, 0.217, 0.9038], ["Mg", 0.4262, 0.0971, 0.6524], ["O", 0.3013, 0.2457, 0.8373], ["O", 0.9053, 0.3406, 0.719], ["O", 0.2446, 0.0069, 0.807], ["Si", 0.1772, 0.1851, 0.6361], ["O", 0.3151, 0.6527, 0.6248], ["O", 0.283, 0.6745, 0.684], ["Si", 0.8053, 0.219, 0.6953], ["O", 0.1565, 0.3326, 0.9633], ["Si", 0.2988, 0.9254, 0.8725], ["Mg", 0.0914, 0.8914, 0.656], ["Mg", 0.9557, 0.7126, 0.881], ["O", 0.647, 0.3206, 0.9667], ["O", 0.4966, 0.5353, 0.9643], ["Mg", 0.4527, 0.6712, 0.6541], ["O", 0.4568, 0.7107, 0.7333], ["O", 0.0867, 0.4032, 0.6637], ["O", 0.6457, 0.8188, 0.9653], ["Si", 0.2038, 0.3751, 0.6816], ["O", 0.1363, 0.9056, 0.8774], ["O", 0.8525, 0.6593, 0.9653], ["Si", 0.5831, 0.4136, 0.6444], ["Si", 0.5515, 0.6514, 0.813], ["O", 0.3665, 0.8657, 0.8971], ["O", 0.3132, 0.1654, 0.6234], ["O", 0.4665, 0.9494, 0.7988], ["O", 0.3535, 0.1747, 0.9643], ["O", 0.694, 0.4665, 0.7761], ["Si", 0.0144, 0.2325, 0.7941], ["Mg", 0.92, 0.8381, 0.7209], ["O", 0.9932, 0.6751, 0.6683], ["Si", 0.5118, 0.8511, 0.9024], ["Mg", 0.5076, 0.4305, 0.6983], ["Si", 0.5696, 0.2026, 0.7298], ["O", 0.4258, 0.2675, 0.7878], ["O", 0.6384, 0.1381, 0.7077], ["Mg", 0.2231, 0.5808, 0.7907], ["O", 0.1299, 0.1696, 0.7943], ["O", 0.7402, 0.7043, 0.8729], ["Mg", 0.6631, 0.0864, 0.7982], ["O", 0.6011, 0.5703, 0.7316], ["O", 0.3761, 0.4812, 0.6773], ["Si", 0.5924, 0.303, 0.7885], ["O", 0.5941, 0.537, 0.8288], ["O", 0.9718, 0.1731, 0.9161], ["O", 0.994, 0.0148, 0.9624], ["O", 0.0384, 0.0258, 0.626], ["Si", 0.9326, 0.1668, 0.8807], ["O", 0.5607, 0.821, 0.8713], ["O", 0.8564, 0.1375, 0.8072], ["Si", 0.712, 0.8392, 0.8606], ["Si", 0.9366, 0.3429, 0.6452], ["Si", 0.0521, 0.3809, 0.7365], ["Mg", 0.8067, 0.0139, 0.9412], ["Si", 0.6046, 0.7198, 0.7451], ["O", 0.8818, 0.6453, 0.7379], ["Si", 0.993, 0.6597, 0.95], ["O", 0.871, 0.1995, 0.6246], ["O", 0.121, 0.5377, 0.7515], ["O", 0.4715, 0.695, 0.919], ["Si", 0.3044, 0.8904, 0.8082], ["Si", 0.4169, 0.7764, 0.7045], ["O", 0.265, 0.9856, 0.6785], ["Mg", 0.2347, 0.389, 0.8382], ["O", 0.3728, 0.8887, 0.7198], ["O", 0.0881, 0.2377, 0.8649], ["O", 0.1714, 0.8285, 0.625], ["O", 0.6612, 0.2686, 0.8158], ["Mg", 0.1596, 0.657, 0.6512], ["O", 0.845, 0.2472, 0.8743], ["O", 0.8771, 0.8269, 0.6753], ["O", 0.5268, 0.209, 0.9189], ["Mg", 0.7492, 0.9228, 0.6669], ["O", 0.5079, 0.4866, 0.6245], ["O", 0.1366, 0.8, 0.9646], ["Si", 0.7191, 0.5221, 0.7431]]}, "structure_after_r2scan": {"lattice_angstrom": [[9.228, 5.328, 0.0], [-9.228, 5.328, 0.0], [0.0, 0.0, 46.496]], "sites_fractional": [["Si", 0.0005, 0.4979, 0.5881], ["Si", 0.1695, 0.8312, 0.5903], ["Si", 0.0034, 0.9997, 0.589], ["Si", 0.1711, 0.3337, 0.5858], ["Si", 0.3322, 0.6653, 0.5903], ["Si", 0.332, 0.1624, 0.5869], ["Si", 0.5023, 0.4973, 0.5888], ["Si", 0.6635, 0.8294, 0.5931], ["Si", 0.5023, 0.0014, 0.5916], ["Si", 0.6676, 0.3344, 0.5881], ["Si", 0.8354, 0.6683, 0.5897], ["Si", 0.8398, 0.1702, 0.5894], ["C", 0.1663, 0.6648, 0.5759], ["C", 0.3346, 0.998, 0.5759], ["C", 0.1667, 0.164, 0.5739], ["C", 0.338, 0.5015, 0.5756], ["C", 0.5009, 0.8333, 0.5774], ["C", 0.4991, 0.3303, 0.5751], ["C", 0.6678, 0.6662, 0.5767], ["C", 0.8336, 0.9981, 0.5782], ["C", 0.6709, 0.1682, 0.5767], ["C", 0.835, 0.5014, 0.5758], ["C", 0.0022, 0.8335, 0.5765], ["C", 0.0036, 0.3342, 0.5746], ["Si", 0.1668, 0.6666, 0.5354], ["Si", 0.3335, 0.9991, 0.5354], ["Si", 0.1663, 0.1654, 0.5342], ["Si", 0.3349, 0.5012, 0.5351], ["Si", 0.5003, 0.8334, 0.5364], ["Si", 0.4996, 0.3327, 0.5347], ["Si", 0.6666, 0.667, 0.5358], ["Si", 0.8326, 0.999, 0.5362], ["Si", 0.6672, 0.1665, 0.5357], ["Si", 0.8337, 0.5006, 0.5352], ["Si", 0.0004, 0.8334, 0.5356], ["Si", 0.0003, 0.3336, 0.5346], ["C", 0.1667, 0.5, 0.5218], ["C", 0.3333, 0.8333, 0.5218], ["C", 0.1667, 1.0, 0.5218], ["C", 0.3333, 0.3333, 0.5218], ["C", 0.5, 0.6667, 0.5218], ["C", 0.5, 0.1667, 0.5218], ["C", 0.6667, 0.5, 0.5218], ["C", 0.8333, 0.8333, 0.5218], ["C", 0.6667, 1.0, 0.5218], ["C", 0.8333, 0.3333, 0.5218], ["C", 0.0, 0.6667, 0.5218], ["C", 0.0, 0.1667, 0.5218], ["Si", 0.1667, 0.5, 0.4811], ["Si", 0.3333, 0.8333, 0.4811], ["Si", 0.1667, 1.0, 0.4811], ["Si", 0.3333, 0.3333, 0.4811], ["Si", 0.5, 0.6667, 0.4811], ["Si", 0.5, 0.1667, 0.4811], ["Si", 0.6667, 0.5, 0.4811], ["Si", 0.8333, 0.8333, 0.4811], ["Si", 0.6667, 1.0, 0.4811], ["Si", 0.8333, 0.3333, 0.4811], ["Si", 0.0, 0.6667, 0.4811], ["Si", 0.0, 0.1667, 0.4811], ["C", 0.1667, 0.6667, 0.4675], ["C", 0.3333, 0.0, 0.4675], ["C", 0.1667, 0.1667, 0.4675], ["C", 0.3333, 0.5, 0.4675], ["C", 0.5, 0.8333, 0.4675], ["C", 0.5, 0.3333, 0.4675], ["C", 0.6667, 0.6667, 0.4675], ["C", 0.8333, 0.0, 0.4675], ["C", 0.6667, 0.1667, 0.4675], ["C", 0.8333, 0.5, 0.4675], ["C", 0.0, 0.8333, 0.4675], ["C", 0.0, 0.3333, 0.4675], ["Si", 0.1667, 0.6667, 0.4269], ["Si", 0.3333, 0.0, 0.4269], ["Si", 0.1667, 0.1667, 0.4269], ["Si", 0.3333, 0.5, 0.4269], ["Si", 0.5, 0.8333, 0.4269], ["Si", 0.5, 0.3333, 0.4269], ["Si", 0.6667, 0.6667, 0.4269], ["Si", 0.8333, 0.0, 0.4269], ["Si", 0.6667, 0.1667, 0.4269], ["Si", 0.8333, 0.5, 0.4269], ["Si", 0.0, 0.8333, 0.4269], ["Si", 0.0, 0.3333, 0.4269], ["C", 1.0, 0.5, 0.4135], ["C", 0.1667, 0.8333, 0.4135], ["C", 0.0, 0.0, 0.4135], ["C", 0.1667, 0.3333, 0.4135], ["C", 0.3333, 0.6667, 0.4135], ["C", 0.3333, 0.1667, 0.4135], ["C", 0.5, 0.5, 0.4135], ["C", 0.6667, 0.8333, 0.4135], ["C", 0.5, 1.0, 0.4135], ["C", 0.6667, 0.3333, 0.4135], ["C", 0.8333, 0.6667, 0.4135], ["C", 0.8333, 0.1667, 0.4135], ["Si", 1.0, 0.5, 0.3728], ["Si", 0.1667, 0.8333, 0.3728], ["Si", 0.0, 0.0, 0.3728], ["Si", 0.1667, 0.3333, 0.3728], ["Si", 0.3333, 0.6667, 0.3728], ["Si", 0.3333, 0.1667, 0.3728], ["Si", 0.5, 0.5, 0.3728], ["Si", 0.6667, 0.8333, 0.3728], ["Si", 0.5, 1.0, 0.3728], ["Si", 0.6667, 0.3333, 0.3728], ["Si", 0.8333, 0.6667, 0.3728], ["Si", 0.8333, 0.1667, 0.3728], ["C", 0.1667, 0.6667, 0.3592], ["C", 0.3333, 0.0, 0.3592], ["C", 0.1667, 0.1667, 0.3592], ["C", 0.3333, 0.5, 0.3592], ["C", 0.5, 0.8333, 0.3592], ["C", 0.5, 0.3333, 0.3592], ["C", 0.6667, 0.6667, 0.3592], ["C", 0.8333, 0.0, 0.3592], ["C", 0.6667, 0.1667, 0.3592], ["C", 0.8333, 0.5, 0.3592], ["C", 0.0, 0.8333, 0.3592], ["C", 0.0, 0.3333, 0.3592], ["H", 0.1667, 0.6667, 0.3362], ["H", 0.3333, 0.0, 0.3362], ["H", 0.1667, 0.1667, 0.3362], ["H", 0.3333, 0.5, 0.3362], ["H", 0.5, 0.8333, 0.3362], ["H", 0.5, 0.3333, 0.3362], ["H", 0.6667, 0.6667, 0.3362], ["H", 0.8333, 0.0, 0.3362], ["H", 0.6667, 0.1667, 0.3362], ["H", 0.8333, 0.5, 0.3362], ["H", 0.0, 0.8333, 0.3362], ["H", 0.0, 0.3333, 0.3362], ["Si", 0.9981, 0.4991, 0.001], ["Si", 0.1607, 0.8292, 0.9996], ["Si", 0.9969, 0.0005, 0.9975], ["Si", 0.1649, 0.3335, 0.9984], ["Si", 0.3319, 0.6673, 0.0017], ["Si", 0.3319, 0.1669, 0.0004], ["Si", 0.4975, 0.5033, 0.9998], ["Si", 0.6641, 0.8324, 0.0012], ["Si", 0.4981, 0.0034, 0.0005], ["Si", 0.6643, 0.3331, 0.0015], ["Si", 0.834, 0.6661, 0.0002], ["Si", 0.8297, 0.1676, 0.0003], ["C", 0.1648, 0.6659, 0.0138], ["C", 0.3282, 0.9976, 0.0131], ["C", 0.1651, 0.1666, 0.0122], ["C", 0.3304, 0.499, 0.0137], ["C", 0.499, 0.8363, 0.0139], ["C", 0.4975, 0.3359, 0.0134], ["C", 0.6669, 0.6663, 0.0133], ["C", 0.8311, 0.9997, 0.0128], ["C", 0.6646, 0.1671, 0.0146], ["C", 0.8317, 0.499, 0.0139], ["C", 0.998, 0.8351, 0.0131], ["C", 0.9992, 0.3337, 0.0132], ["Si", 0.1663, 0.6664, 0.0543], ["Si", 0.3317, 0.999, 0.054], ["Si", 0.1663, 0.1664, 0.0535], ["Si", 0.3323, 0.4989, 0.0541], ["Si", 0.5001, 0.8346, 0.0544], ["Si", 0.4992, 0.3342, 0.0541], ["Si", 0.6671, 0.6664, 0.0541], ["Si", 0.833, 0.9996, 0.0538], ["Si", 0.6665, 0.1665, 0.0545], ["Si", 0.833, 0.4995, 0.0544], ["Si", 0.9997, 0.8343, 0.0537], ["Si", 0.0002, 0.3337, 0.054], ["C", 0.1667, 0.5, 0.0676], ["C", 0.3333, 0.8333, 0.0676], ["C", 0.1667, 1.0, 0.0676], ["C", 0.3333, 0.3333, 0.0676], ["C", 0.5, 0.6667, 0.0676], ["C", 0.5, 0.1667, 0.0676], ["C", 0.6667, 0.5, 0.0676], ["C", 0.8333, 0.8333, 0.0676], ["C", 0.6667, 1.0, 0.0676], ["C", 0.8333, 0.3333, 0.0676], ["C", 0.0, 0.6667, 0.0676], ["C", 0.0, 0.1667, 0.0676], ["Si", 0.1667, 0.5, 0.1083], ["Si", 0.3333, 0.8333, 0.1083], ["Si", 0.1667, 1.0, 0.1083], ["Si", 0.3333, 0.3333, 0.1083], ["Si", 0.5, 0.6667, 0.1083], ["Si", 0.5, 0.1667, 0.1083], ["Si", 0.6667, 0.5, 0.1083], ["Si", 0.8333, 0.8333, 0.1083], ["Si", 0.6667, 1.0, 0.1083], ["Si", 0.8333, 0.3333, 0.1083], ["Si", 0.0, 0.6667, 0.1083], ["Si", 0.0, 0.1667, 0.1083], ["C", 0.1667, 0.6667, 0.1219], ["C", 0.3333, 0.0, 0.1219], ["C", 0.1667, 0.1667, 0.1219], ["C", 0.3333, 0.5, 0.1219], ["C", 0.5, 0.8333, 0.1219], ["C", 0.5, 0.3333, 0.1219], ["C", 0.6667, 0.6667, 0.1219], ["C", 0.8333, 0.0, 0.1219], ["C", 0.6667, 0.1667, 0.1219], ["C", 0.8333, 0.5, 0.1219], ["C", 0.0, 0.8333, 0.1219], ["C", 0.0, 0.3333, 0.1219], ["Si", 0.1667, 0.6667, 0.1625], ["Si", 0.3333, 0.0, 0.1625], ["Si", 0.1667, 0.1667, 0.1625], ["Si", 0.3333, 0.5, 0.1625], ["Si", 0.5, 0.8333, 0.1625], ["Si", 0.5, 0.3333, 0.1625], ["Si", 0.6667, 0.6667, 0.1625], ["Si", 0.8333, 0.0, 0.1625], ["Si", 0.6667, 0.1667, 0.1625], ["Si", 0.8333, 0.5, 0.1625], ["Si", 0.0, 0.8333, 0.1625], ["Si", 0.0, 0.3333, 0.1625], ["C", 1.0, 0.5, 0.1759], ["C", 0.1667, 0.8333, 0.1759], ["C", 0.0, 0.0, 0.1759], ["C", 0.1667, 0.3333, 0.1759], ["C", 0.3333, 0.6667, 0.1759], ["C", 0.3333, 0.1667, 0.1759], ["C", 0.5, 0.5, 0.1759], ["C", 0.6667, 0.8333, 0.1759], ["C", 0.5, 1.0, 0.1759], ["C", 0.6667, 0.3333, 0.1759], ["C", 0.8333, 0.6667, 0.1759], ["C", 0.8333, 0.1667, 0.1759], ["Si", 1.0, 0.5, 0.2166], ["Si", 0.1667, 0.8333, 0.2166], ["Si", 0.0, 0.0, 0.2166], ["Si", 0.1667, 0.3333, 0.2166], ["Si", 0.3333, 0.6667, 0.2166], ["Si", 0.3333, 0.1667, 0.2166], ["Si", 0.5, 0.5, 0.2166], ["Si", 0.6667, 0.8333, 0.2166], ["Si", 0.5, 1.0, 0.2166], ["Si", 0.6667, 0.3333, 0.2166], ["Si", 0.8333, 0.6667, 0.2166], ["Si", 0.8333, 0.1667, 0.2166], ["C", 0.1667, 0.6667, 0.2302], ["C", 0.3333, 0.0, 0.2302], ["C", 0.1667, 0.1667, 0.2302], ["C", 0.3333, 0.5, 0.2302], ["C", 0.5, 0.8333, 0.2302], ["C", 0.5, 0.3333, 0.2302], ["C", 0.6667, 0.6667, 0.2302], ["C", 0.8333, 0.0, 0.2302], ["C", 0.6667, 0.1667, 0.2302], ["C", 0.8333, 0.5, 0.2302], ["C", 0.0, 0.8333, 0.2302], ["C", 0.0, 0.3333, 0.2302], ["H", 0.1667, 0.6667, 0.2532], ["H", 0.3333, 0.0, 0.2532], ["H", 0.1667, 0.1667, 0.2532], ["H", 0.3333, 0.5, 0.2532], ["H", 0.5, 0.8333, 0.2532], ["H", 0.5, 0.3333, 0.2532], ["H", 0.6667, 0.6667, 0.2532], ["H", 0.8333, 0.0, 0.2532], ["H", 0.6667, 0.1667, 0.2532], ["H", 0.8333, 0.5, 0.2532], ["H", 0.0, 0.8333, 0.2532], ["H", 0.0, 0.3333, 0.2532], ["Mg", 0.9875, 0.3254, 0.9437], ["Mg", 0.7903, 0.3261, 0.8469], ["O", 0.9954, 0.2273, 0.7581], ["O", 0.6843, 0.5351, 0.668], ["O", 0.2928, 0.8293, 0.8428], ["O", 0.1719, 0.202, 0.6695], ["O", 0.1911, 0.7238, 0.7902], ["O", 0.6404, 0.3593, 0.7223], ["O", 0.4962, 0.0298, 0.9655], ["O", 0.4859, 0.2827, 0.667], ["Si", 0.4375, 0.2238, 0.8923], ["Si", 0.491, 0.6733, 0.9523], ["O", 0.545, 0.3849, 0.8785], ["O", 0.9961, 0.5085, 0.9645], ["O", 0.8133, 0.5153, 0.8578], ["O", 0.1277, 0.8701, 0.7289], ["O", 0.4033, 0.0906, 0.8701], ["O", 0.3519, 0.6737, 0.9668], ["O", 0.6621, 0.3519, 0.6231], ["Si", 0.2821, 0.9541, 0.7128], ["O", 0.3938, 0.121, 0.7246], ["Mg", 0.0859, 0.6863, 0.7519], ["O", 0.6437, 0.9714, 0.9183], ["O", 0.6767, 0.794, 0.8269], ["O", 0.5766, 0.6609, 0.7794], ["O", 0.1631, 0.3497, 0.715], ["Si", 0.8469, 0.6653, 0.6599], ["O", 0.8517, 0.0995, 0.6833], ["O", 0.556, 0.8108, 0.6833], ["Si", 0.6649, 0.5223, 0.8594], ["Mg", 0.1564, 0.1712, 0.938], ["O", 0.8401, 0.6769, 0.6249], ["O", 0.9924, 0.4814, 0.6239], ["O", 0.8104, 0.3124, 0.6671], ["O", 0.8309, 0.1727, 0.9657], ["O", 0.9821, 0.6399, 0.9169], ["Mg", 0.1656, 0.0947, 0.8676], ["O", 0.1057, 0.3623, 0.807], ["O", 0.8556, 0.9755, 0.8716], ["O", 0.3777, 0.5694, 0.8193], ["Si", 0.5045, 0.176, 0.9525], ["O", 0.1781, 0.3159, 0.6206], ["O", 0.6065, 0.1751, 0.7626], ["O", 0.5036, 0.0167, 0.6256], ["O", 0.7581, 0.8322, 0.7373], ["Si", 0.2704, 0.1439, 0.8045], ["O", 0.6555, 0.8159, 0.6278], ["O", 0.2822, 0.1982, 0.9032], ["Mg", 0.4242, 0.0878, 0.6527], ["O", 0.2874, 0.216, 0.8357], ["O", 0.9001, 0.3246, 0.7187], ["O", 0.2479, 0.983, 0.8053], ["Si", 0.1755, 0.1793, 0.6357], ["O", 0.3159, 0.6495, 0.6247], ["O", 0.2823, 0.6626, 0.684], ["Si", 0.8021, 0.2075, 0.6942], ["O", 0.1565, 0.3284, 0.9633], ["Si", 0.2977, 0.9118, 0.872], ["Mg", 0.0886, 0.8838, 0.6561], ["Mg", 0.9516, 0.6999, 0.8808], ["O", 0.644, 0.3169, 0.9665], ["O", 0.4965, 0.5313, 0.9644], ["Mg", 0.4538, 0.6594, 0.6531], ["O", 0.4565, 0.6948, 0.7332], ["O", 0.0853, 0.3934, 0.6638], ["O", 0.6453, 0.8151, 0.9652], ["Si", 0.202, 0.3645, 0.6815], ["O", 0.1343, 0.8906, 0.8763], ["O", 0.8524, 0.6566, 0.9652], ["Si", 0.5803, 0.4072, 0.6444], ["Si", 0.5493, 0.6384, 0.8135], ["O", 0.3642, 0.8537, 0.8972], ["O", 0.3118, 0.1603, 0.6234], ["O", 0.4686, 0.9228, 0.7983], ["O", 0.3517, 0.1712, 0.9642], ["O", 0.6919, 0.4443, 0.7763], ["Si", 0.0144, 0.2025, 0.7918], ["Mg", 0.9193, 0.8201, 0.7212], ["O", 0.9918, 0.6651, 0.6681], ["Si", 0.512, 0.844, 0.9024], ["Mg", 0.5033, 0.4162, 0.6988], ["Si", 0.566, 0.1848, 0.7291], ["O", 0.4245, 0.246, 0.7874], ["O", 0.6339, 0.1243, 0.7059], ["Mg", 0.2222, 0.5563, 0.7898], ["O", 0.126, 0.135, 0.7906], ["O", 0.7341, 0.6911, 0.8736], ["Mg", 0.6658, 0.063, 0.7977], ["O", 0.5984, 0.5526, 0.7325], ["O", 0.3744, 0.4697, 0.6774], ["Si", 0.5899, 0.279, 0.7879], ["O", 0.5917, 0.5236, 0.8291], ["O", 0.9708, 0.1654, 0.916], ["O", 0.9923, 0.0098, 0.9626], ["O", 0.0362, 0.021, 0.6256], ["Si", 0.9316, 0.1554, 0.8807], ["O", 0.5625, 0.8168, 0.8712], ["O", 0.8584, 0.107, 0.8058], ["Si", 0.7114, 0.8285, 0.8609], ["Si", 0.9372, 0.3376, 0.645], ["Si", 0.0456, 0.3596, 0.7361], ["Mg", 0.8061, 0.009, 0.9416], ["Si", 0.6035, 0.7035, 0.7455], ["O", 0.8788, 0.6268, 0.7384], ["Si", 0.9928, 0.6564, 0.9502], ["O", 0.871, 0.1954, 0.6242], ["O", 0.1145, 0.5149, 0.7517], ["O", 0.473, 0.6876, 0.9187], ["Si", 0.307, 0.8671, 0.8079], ["Si", 0.4178, 0.7612, 0.7044], ["O", 0.2635, 0.9702, 0.6786], ["Mg", 0.234, 0.3695, 0.8374], ["O", 0.3773, 0.8764, 0.7196], ["O", 0.0868, 0.2279, 0.865], ["O", 0.1702, 0.8246, 0.6249], ["O", 0.6582, 0.2432, 0.8151], ["Mg", 0.1629, 0.6542, 0.6511], ["O", 0.8377, 0.2283, 0.8737], ["O", 0.8772, 0.8178, 0.6753], ["O", 0.5218, 0.1994, 0.9188], ["Mg", 0.7482, 0.9118, 0.6663], ["O", 0.5071, 0.4831, 0.6246], ["O", 0.136, 0.7974, 0.9646], ["Si", 0.716, 0.5031, 0.7436]]}, "definitions": "The barrier for holes is the channel's valence edge less the insulator's, and that for electrons is the insulator's conduction edge less the channel's. By our own rule, the glass's valence edge passes over one filled level for every 20 anions, which in oxides usually puts it 0.2 to 0.7 eV under the highest, and with nitrogen can put it further. Its conduction edge passes over up to as many empty levels that are spread over fewer than ten atoms.", "run_times": ["r²SCAN and HSE06 on the channel's crystal (8 atoms): 8 s on 16 vCPUs (Intel Xeon).", "melt, quench and vibrations of the glass with PET-MAD, 6 runs (117 atoms): 1,470 to 2,475 s each on 4 vCPUs (AMD EPYC, Intel Xeon).", "r²SCAN relaxation of the glass in the DFT code, 6 runs (117 atoms): 83 to 596 s each on 16 vCPUs (AMD EPYC, Intel Xeon).", "levels of the glass in the DFT code, once with HSE06 and twice with dielectric-dependent PBE0, 6 runs (117 atoms): 192 to 571 s each on 16 vCPUs (AMD EPYC, Intel Xeon).", "melt and quench of the insulator on the channel with PET-MAD, 10 runs (292 atoms): 843 to 2,127 s each on 16 vCPUs (AMD EPYC, Intel Xeon).", "r²SCAN relaxation of the stack in the DFT code, 10 runs (388 atoms): 171 to 499 s each on 16 vCPUs (Intel Xeon)."]}